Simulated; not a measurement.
{"series": "Binding of Br⁻, to give Cu(I) with n × bromide, at a net charge of +1 − n", "what_changes": "the number of ligands, n", "about": "These values are gathered from the members' own records, and the series may have further members that aren't given here. A pair of members is compared in the methods that have both. The methods disagree on it if two put it in opposite orders, each by more than any stated margin, and it's otherwise too close to tell if one is within that margin. Signs are counted likewise. A percentage is null where the mean size is within the margin. Agreement between methods doesn't show that they're right.", "quantities": [{"quantity": "log₁₀ K of binding, with 12 outer waters", "methods_and_checks": ["Single points in def2-TZVPD and SMD water, with any CCSD(T) in a local approximation (DLPNO) and near its basis limit, on B3LYP-D4's structures and vibrations of the lowest forms that a learned potential proposed, at 25 °C. Any CCSD(T) has ωB97M-V's outer waters. All methods share their arrangements, which scatter by about 6 kJ/mol a solute, so small differences between members may be chance. Against 553 binding constants that were measured, or follow from measured constants, ωB97M-V's values with 12 outer waters were 2.5 powers of ten off on average (50% of their mean size), with a mean error of +1.8. The other methods' average misses were: PBE0-D3(BJ) 3.3, r²SCAN-D4 2.9, CCSD(T) 2.5 (on 131). Between like-charged cases that differ only in the ion or the ligand, the 2741 changes were off by 67% of their measured mean size, and 92% of the 1754 of a power of ten or more had the right sign. Within one oxidation state, the 2708 changes were off by 67% of their measured mean size, and 92% of the 1736 of a power of ten or more had the right sign. The check of ωB97M-V, whose marks were 2 powers of ten, 50% and 85%, was missed."], "members": [{"member": "n = 1", "note": "[Cu(H₂O)₄]⁺ + Br⁻ ⇌ [CuBr(H₂O)₃] + H₂O.", "ωB97M-V": 4.2, "PBE0-D3(BJ)": 5.0, "r²SCAN-D4": 4.7, "CCSD(T)": 5.4}, {"member": "n = 2", "note": "[CuBr(H₂O)₃] + Br⁻ ⇌ [CuBr₂]⁻ + 3 H₂O.", "ωB97M-V": 2.3, "PBE0-D3(BJ)": 4.7, "r²SCAN-D4": 2.9, "CCSD(T)": 6.0}], "agreement": {"margin": 0.5, "all methods": {"on_each_member's_sign": {"agree": 2, "disagree": 0}, "on_each_pair's_order": {"agree": 0, "disagree": 1}}, "PBE0-D3(BJ) against ωB97M-V": {"on_each_member's_sign": {"agree": 2, "disagree": 0}, "on_each_pair's_order": {"agree": 0, "disagree": 0, "too_close_to_tell": 1}, "mean_difference": 1.6, "mean_absolute_difference_as_percent_of_the_mean_size": 49.2, "mean_absolute_difference_in_changes_between_members_as_percent_of_their_mean_size": 84.2}, "r²SCAN-D4 against ωB97M-V": {"on_each_member's_sign": {"agree": 2, "disagree": 0}, "on_each_pair's_order": {"agree": 1, "disagree": 0}, "mean_difference": 0.55, "mean_absolute_difference_as_percent_of_the_mean_size": 16.9, "mean_absolute_difference_in_changes_between_members_as_percent_of_their_mean_size": 5.3}, "CCSD(T) against ωB97M-V": {"on_each_member's_sign": {"agree": 2, "disagree": 0}, "on_each_pair's_order": {"agree": 0, "disagree": 1}, "mean_difference": 2.45, "mean_absolute_difference_as_percent_of_the_mean_size": 75.4, "mean_absolute_difference_in_changes_between_members_as_percent_of_their_mean_size": 131.6}}}, {"quantity": "log₁₀ K of binding, with no outer waters", "methods_and_checks": ["Single points in def2-TZVPD and SMD water, with any CCSD(T) in a local approximation (DLPNO) and near its basis limit, on B3LYP-D4's structures and vibrations of the lowest forms that a learned potential proposed, at 25 °C. Each species' form was chosen by ωB97M-V, allowing for outer waters, and so needn't be its lowest without them, or in another method. Against 553 binding constants that were measured, or follow from measured constants, ωB97M-V's values with no outer waters were 9.3 powers of ten off on average (185% of their mean size), with a mean error of +9.3. The other methods' average misses were: PBE0-D3(BJ) 10.0, r²SCAN-D4 10.1, LC-ωPBE-D3(BJ) 10.4, CCSD(T) 9.1 (on 188). Between like-charged cases that differ only in the ion or the ligand, the 2741 changes were off by 121% of their measured mean size, and 93% of the 1754 of a power of ten or more had the right sign. Within one oxidation state, the 2708 changes were off by 120% of their measured mean size, and 93% of the 1736 of a power of ten or more had the right sign. The check of ωB97M-V, whose marks were 2 powers of ten, 50% and 85%, was missed."], "members": [{"member": "n = 1", "note": "[Cu(H₂O)₄]⁺ + Br⁻ ⇌ [CuBr(H₂O)₃] + H₂O.", "ωB97M-V": 9.8, "PBE0-D3(BJ)": 10.6, "r²SCAN-D4": 11.2, "LC-ωPBE-D3(BJ)": 10.5, "CCSD(T)": 11.0}, {"member": "n = 2", "note": "[CuBr(H₂O)₃] + Br⁻ ⇌ [CuBr₂]⁻ + 3 H₂O.", "ωB97M-V": 12.2, "PBE0-D3(BJ)": 13.7, "r²SCAN-D4": 12.5, "LC-ωPBE-D3(BJ)": 14.1, "CCSD(T)": 15.9}], "agreement": {"margin": 0.5, "all methods": {"on_each_member's_sign": {"agree": 2, "disagree": 0}, "on_each_pair's_order": {"agree": 1, "disagree": 0}}, "PBE0-D3(BJ) against ωB97M-V": {"on_each_member's_sign": {"agree": 2, "disagree": 0}, "on_each_pair's_order": {"agree": 1, "disagree": 0}, "mean_difference": 1.15, "mean_absolute_difference_as_percent_of_the_mean_size": 10.5, "mean_absolute_difference_in_changes_between_members_as_percent_of_their_mean_size": 29.2}, "r²SCAN-D4 against ωB97M-V": {"on_each_member's_sign": {"agree": 2, "disagree": 0}, "on_each_pair's_order": {"agree": 1, "disagree": 0}, "mean_difference": 0.85, "mean_absolute_difference_as_percent_of_the_mean_size": 7.7, "mean_absolute_difference_in_changes_between_members_as_percent_of_their_mean_size": 45.8}, "LC-ωPBE-D3(BJ) against ωB97M-V": {"on_each_member's_sign": {"agree": 2, "disagree": 0}, "on_each_pair's_order": {"agree": 1, "disagree": 0}, "mean_difference": 1.3, "mean_absolute_difference_as_percent_of_the_mean_size": 11.8, "mean_absolute_difference_in_changes_between_members_as_percent_of_their_mean_size": 50.0}, "CCSD(T) against ωB97M-V": {"on_each_member's_sign": {"agree": 2, "disagree": 0}, "on_each_pair's_order": {"agree": 1, "disagree": 0}, "mean_difference": 2.45, "mean_absolute_difference_as_percent_of_the_mean_size": 22.3, "mean_absolute_difference_in_changes_between_members_as_percent_of_their_mean_size": 104.2}}}, {"quantity": "the product's shortest bond from the centre to that ligand, in Å", "methods_and_checks": ["B3LYP-D4 in C-PCM water, with no outer waters. Each species' form was chosen by ωB97M-V, allowing for outer waters, and so needn't be its lowest without them, or in another method."], "members": [{"member": "n = 1", "note": "In [CuBr(H₂O)₃].", "B3LYP-D4": 2.358}, {"member": "n = 2", "note": "In [CuBr₂]⁻.", "B3LYP-D4": 2.298}]}]}